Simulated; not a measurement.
{"material": "Fd-3m ZrW₂(110) on Cmce CoGe₂(201)", "family": "joints between two conductors", "design": {"substrate": "CoGe2", "film": "ZrW2", "fit": 1}, "method": "One abrupt interface between two stoichiometric slabs in vacuum, at 0 K, with the film strained to the substrate. Indices are on the axes of each space group's standard setting. Each crystal was relaxed beforehand in r²SCAN+rVV10 in VASP. The learned potential PET-MAD ranked its faces and endings, and with D3 chose the arrangement, and but for magnetic metals and some other magnets set the film's thinning and inner displacements and each slab's far face, which DFT holds as they are. r²SCAN+rVV10 in our DFT code (PAW, 480 eV, dipole correction) relaxed up to 6 Å on each side of the interface, and the same atoms of each slab alone, for up to three pairs of endings. The values are those of the pair with the highest work of separation less the cost of its two cuts, which is the potential's less what the bare slabs gain in DFT.", "check_against_measurements": {"summary": "The works were compared with published values for 30 pairs. The 6 pairs of solid elements, whose values rest on estimated surface energies, were 0.27 J/m² off (root mean square), but the 24 of a metal on a carbide, nitride or boride, mostly measured as liquid drops and then raised by 28% (the median by which the solid metals' calculated surface energies exceed their liquids' measured surface tensions), were 1.3 J/m² too high on average, and their differences hardly beat predicting none (1.15 against 1.26 J/m²). The work functions of 41 faces, nearly all of elements, were 0.31 eV off, and 0.11 eV too low on average. Works between other compounds, and the distance, are unchecked. About a fifth of the library was added after this comparison: most of its magnets, ordered alloys and semimetals, every crystal of over 24 atoms, and those with Pr, Nd or a noble gas.", "properties": {"work of separation": {"bar": "missed, with an error in a change of 1.18 J/m², against a bar of 0.45 and 1.44 for predicting no change", "least_change_taken_as_resolved": "1.45 J/m²"}, "contact potential": {"bar": "missed, with an error in a change of 0.41 eV, against a bar of 0.30 and 0.82 for predicting no change", "least_change_taken_as_resolved": "0.45 eV"}}}, "warnings": ["Nothing tests how far the two crystals would react in time, or whether this interface could be grown. Other faces, endings or oxygen contents can give very different values."], "caution": "Some of these results are doubtful; see the notes after them.", "substrate": {"formula": "CoGe2", "space_group": "Cmce", "lattice_lengths_A": [10.748, 5.582, 5.584], "face": "(201)", "cells_in_the_ending": 1, "outer_planes_before_relaxing": "CoGe, CoGe₂ at 0.4 Å, Ge at 0.7 Å, CoGe at 2.1 Å", "on_the_relaxed_bare_face": "each element's outermost atom lies at a depth of 0.0 Å for Ge and 0.3 Å for Co", "bare_work_function_eV": 4.83}, "film": {"formula": "ZrW2", "space_group": "Fd-3m", "lattice_lengths_A": [7.607, 7.607, 7.607], "face": "(110)", "cells_in_the_ending": 1, "outer_planes_before_relaxing": "W, Zr₂W₂ at 1.3 Å, W₂ at 2.7 Å (the cut goes through a plane of W₂, and leaves it partly filled, with W)", "on_the_relaxed_bare_face": "each element's outermost atom lies at a depth of 0.0 Å for W and 1.2 Å for Zr", "note": "The lattice lengths are the unstrained crystal's, and the bare levels the strained film's.", "bare_work_function_eV": 4.1}, "fit": "2 cells of ZrW₂(110) on 2 of CoGe₂(201), with [1-10] along [010], in 86.5 Å² and 132 atoms; the film is strained by +3.8% and +1.9% in the plane and −1.8% along its normal", "values": {"work_of_separation_J_per_m2": 4.39, "shortest_distance_across_A": 2.5, "contact_potential_eV": -0.73}, "standard_errors": {"work_of_separation_J_per_m2": 0.05, "contact_potential_eV": 0.18, "shortest_distance_across_A": 0.01}, "definitions": {"work_of_separation_J_per_m2": "The energy to part the interface into two relaxed slabs, with the film still strained.", "shortest_distance_across_A": "The shortest distance between an atom of the substrate and one of the film.", "contact_potential_eV": "The film's work function less the substrate's, on the bare faces that join.", "standard_errors": "Rough allowances for tied endings, a field in a slab, charge in r²SCAN's bands or a semimetal's gap on the k-mesh. They aren't statistical, and leave out the method's own error."}, "search": ["the learned potential PET-MAD, with D3's dispersion, relaxed 32 placings of 3 pairs of endings, and has a work of separation of 4.19 J/m² for this one", "CoGe₂ ends, before relaxing and in one cell of its face, in CoGe, CoGe₂ at 0.4 Å, Ge at 0.7 Å, CoGe at 2.1 Å", "ZrW₂ ends, before relaxing and in one cell of its face, in W, Zr₂W₂ at 1.3 Å, W₂ at 2.7 Å (the cut goes through a plane of W₂, and leaves it partly filled, with W)"], "other_endings": ["in the same DFT with ZrW₂ ending in W₂, Zr₂W₂ at 1.3 Å, W₂ at 2.7 Å, which ranks 0.11 J/m² behind: contact potential −1.09 eV and work of separation 4.29 J/m², with a bare work function of 3.73 eV for ZrW₂ and W–Ge nearest across (its joined cell's furthest atom, of Co, moved 2.81 Å; less sure, for a rearranged joined cell)", "in the same DFT with ZrW₂ ending in Zr₂W₂, W₂ at 1.3 Å, Zr₂W₂ at 2.7 Å, which ranks 0.51 J/m² behind: contact potential −0.89 eV and work of separation 3.87 J/m², with a bare work function of 3.94 eV for ZrW₂ and W–Co nearest across (its joined cell's furthest atom, of Ge, moved 1.47 Å; less sure, for a rearranged joined cell and the start of a reaction or of mixing)", "another pair of endings ties with the first, in this ranking or in the potential's alone, so its values could have come first"], "bonding": "shortest distance across 2.50 Å (W–Co, the film's atom first); contacts within 1.17 times their covalent radii and 0.7 Å of both atoms' shortest: W–Co 16.2 per nm² at 2.50–3.10 Å, W–Ge 17.3 per nm² at 2.51–3.23 Å, Zr–Co 5.8 per nm² at 2.59–3.16 Å, Zr–Ge 11.6 per nm² at 2.82–3.08 Å", "structure": {"cell_A": [[5.582, 0.0, 0.0], [0.0, 15.5, 0.0], [0.0, 0.0, 38.4]], "symbols": "Ge Co Ge Ge Co Ge Ge Co Ge Ge Co Ge Ge Co Ge Ge Co Ge Ge Co Ge Ge Co Ge Ge Co Ge Ge Co Ge Ge Co Ge Ge Co Ge Ge Co Ge Ge Co Ge Ge Co Ge Ge Co Ge Ge Co Ge Ge Co Ge Ge Co Ge Ge Co Ge Ge Co Ge Ge Co Ge Ge Co Ge Ge Co Ge W Zr Zr W W W W Zr Zr W W W W Zr Zr W W W W Zr Zr W W W W Zr Zr W W W W Zr Zr W W W W Zr Zr W W W W Zr Zr W W W W Zr Zr W W W W Zr Zr W W W", "substrate_atoms": 72, "positions_from_the_learned_potential_A": [[1.52, 4.34, 7.28], [0.05, 2.55, 7.61], [4.19, 0.6, 7.51], [1.39, 0.56, 7.55], [2.77, 6.34, 7.71], [4.48, 4.68, 7.76], [0.82, 6.12, 9.08], [2.78, 4.53, 9.5], [4.18, 2.55, 9.47], [1.43, 2.55, 9.5], [2.79, 0.57, 9.62], [3.66, 6.81, 9.82], [4.71, 0.32, 11.09], [5.58, 6.55, 11.38], [4.17, 4.56, 11.43], [1.37, 4.58, 11.44], [5.57, 2.58, 11.47], [1.91, 1.08, 11.8], [3.65, 2.36, 13.02], [0.01, 0.87, 13.29], [4.19, 6.54, 13.35], [1.4, 6.57, 13.34], [2.73, 4.58, 13.46], [0.79, 3.11, 13.75], [4.58, 4.48, 15.05], [2.76, 2.8, 15.28], [1.37, 0.77, 15.19], [4.15, 0.79, 15.2], [0.03, 6.61, 15.42], [1.75, 4.93, 15.66], [1.91, 7.06, 17.05], [3.4, 5.24, 17.38], [1.43, 2.41, 17.22], [4.28, 2.8, 17.17], [5.32, 0.5, 17.22], [4.84, 7.26, 17.51], [4.31, 12.09, 7.28], [2.84, 10.3, 7.61], [1.4, 8.35, 7.51], [4.18, 8.31, 7.55], [5.56, 14.09, 7.71], [1.69, 12.43, 7.76], [3.61, 13.87, 9.08], [5.57, 12.28, 9.5], [1.39, 10.3, 9.47], [4.22, 10.3, 9.5], [0.0, 8.32, 9.62], [0.87, 14.56, 9.82], [1.91, 8.07, 11.09], [2.78, 14.3, 11.38], [1.38, 12.31, 11.43], [4.16, 12.33, 11.44], [2.78, 10.33, 11.47], [4.7, 8.83, 11.8], [0.88, 10.14, 12.97], [2.84, 8.58, 13.32], [1.42, 14.3, 13.33], [4.25, 14.33, 13.3], [0.03, 12.36, 13.52], [3.7, 10.89, 13.72], [1.97, 12.1, 15.02], [0.09, 10.59, 15.37], [4.29, 8.62, 15.16], [1.39, 8.63, 15.11], [2.86, 14.35, 15.22], [4.72, 12.97, 15.79], [1.26, 14.25, 16.89], [2.86, 12.56, 17.28], [4.15, 10.36, 17.22], [1.57, 10.36, 17.26], [2.95, 8.67, 18.4], [3.12, 0.72, 18.38], [0.08, 12.39, 31.12], [0.09, 9.48, 29.94], [2.89, 11.42, 29.95], [4.25, 14.23, 30.02], [1.52, 14.23, 30.02], [2.88, 8.42, 28.9], [0.1, 12.27, 28.69], [2.88, 13.27, 27.45], [0.09, 15.17, 27.49], [1.5, 10.31, 27.45], [4.27, 10.31, 27.45], [0.09, 12.26, 26.09], [2.88, 8.39, 26.12], [0.09, 9.37, 24.81], [2.88, 11.29, 24.81], [4.28, 14.21, 24.81], [1.48, 14.21, 24.81], [2.88, 8.39, 23.5], [0.09, 12.28, 23.46], [2.88, 13.25, 22.15], [0.09, 15.16, 22.15], [1.48, 10.33, 22.15], [4.27, 10.33, 22.15], [0.09, 12.26, 20.8], [2.86, 8.41, 20.86], [0.07, 9.34, 19.57], [2.88, 11.34, 19.62], [4.3, 14.17, 19.47], [1.51, 14.23, 19.46], [0.05, 12.26, 18.14], [0.08, 4.64, 31.12], [0.09, 1.73, 29.94], [2.89, 3.67, 29.95], [4.25, 6.48, 30.02], [1.52, 6.48, 30.02], [2.88, 0.67, 28.9], [0.1, 4.52, 28.69], [2.88, 5.52, 27.45], [0.09, 7.42, 27.49], [1.5, 2.56, 27.45], [4.27, 2.56, 27.45], [0.09, 4.51, 26.09], [2.88, 0.64, 26.12], [0.09, 1.62, 24.81], [2.88, 3.54, 24.81], [4.28, 6.46, 24.81], [1.48, 6.46, 24.81], [2.89, 0.64, 23.5], [0.09, 4.52, 23.47], [2.88, 5.49, 22.18], [0.08, 7.42, 22.18], [1.49, 2.59, 22.14], [4.29, 2.58, 22.15], [0.12, 4.5, 20.79], [2.9, 0.62, 20.89], [0.12, 1.61, 19.58], [2.91, 3.58, 19.57], [4.23, 6.4, 19.75], [1.52, 6.5, 19.54], [0.34, 4.67, 18.06]], "relaxed_positions_A": [[1.52, 4.34, 7.28], [0.05, 2.55, 7.61], [4.19, 0.6, 7.51], [1.39, 0.56, 7.55], [2.77, 6.34, 7.71], [4.48, 4.68, 7.76], [0.82, 6.12, 9.08], [2.78, 4.53, 9.5], [4.18, 2.55, 9.47], [1.43, 2.55, 9.5], [2.79, 0.57, 9.62], [3.66, 6.81, 9.82], [4.71, 0.32, 11.09], [5.58, 6.55, 11.38], [4.17, 4.56, 11.43], [1.37, 4.58, 11.44], [5.57, 2.58, 11.47], [1.91, 1.08, 11.8], [3.68, 2.32, 13.05], [0.04, 0.88, 13.37], [4.21, 6.57, 13.34], [1.44, 6.6, 13.3], [2.82, 4.56, 13.44], [0.87, 3.13, 13.68], [4.73, 4.45, 14.97], [2.9, 2.9, 15.36], [1.58, 0.9, 15.14], [4.33, 0.75, 15.41], [0.06, 6.61, 15.43], [1.85, 5.09, 15.49], [1.4, 7.04, 17.29], [2.76, 4.88, 17.59], [1.48, 2.69, 17.26], [4.2, 2.84, 17.25], [4.56, -0.78, 17.27], [4.06, 6.81, 17.14], [4.31, 12.09, 7.28], [2.84, 10.3, 7.61], [1.4, 8.35, 7.51], [4.18, 8.31, 7.55], [5.56, 14.09, 7.71], [1.69, 12.43, 7.76], [3.61, 13.87, 9.08], [5.57, 12.28, 9.5], [1.39, 10.3, 9.47], [4.22, 10.3, 9.5], [0.0, 8.32, 9.62], [0.87, 14.56, 9.82], [1.91, 8.07, 11.09], [2.78, 14.3, 11.38], [1.38, 12.31, 11.43], [4.16, 12.33, 11.44], [2.78, 10.33, 11.47], [4.7, 8.83, 11.8], [0.86, 10.16, 12.98], [2.82, 8.63, 13.38], [1.41, 14.29, 13.37], [4.22, 14.34, 13.34], [-0.01, 12.32, 13.59], [3.64, 10.91, 13.74], [1.91, 12.15, 15.09], [0.03, 10.64, 15.54], [4.27, 8.63, 15.2], [1.33, 8.66, 15.16], [2.81, 14.36, 15.35], [4.64, 12.9, 15.79], [1.24, 14.47, 17.05], [2.82, 12.66, 17.47], [4.14, 10.27, 17.37], [1.56, 10.37, 17.35], [2.86, 8.52, 18.43], [2.99, 0.62, 18.47], [0.03, 12.23, 31.2], [0.04, 9.32, 30.02], [2.84, 11.26, 30.03], [4.19, 14.07, 30.1], [1.46, 14.07, 30.1], [2.83, 8.26, 28.98], [0.04, 12.11, 28.77], [2.83, 13.12, 27.53], [0.04, 15.01, 27.57], [1.45, 10.15, 27.53], [4.21, 10.15, 27.53], [0.04, 12.1, 26.17], [2.83, 8.23, 26.2], [0.04, 9.21, 24.89], [2.83, 11.14, 24.89], [4.22, 14.05, 24.89], [1.43, 14.05, 24.89], [2.83, 8.24, 23.59], [0.04, 12.12, 23.56], [2.82, 13.09, 22.26], [0.02, 15.02, 22.24], [1.43, 10.17, 22.25], [4.23, 10.17, 22.25], [0.03, 12.1, 20.9], [2.84, 8.26, 20.94], [0.05, 9.21, 19.68], [2.82, 11.19, 19.73], [4.15, 13.99, 19.63], [1.42, 14.06, 19.59], [-0.0, 12.2, 18.22], [0.03, 4.48, 31.2], [0.04, 1.57, 30.02], [2.84, 3.51, 30.03], [4.19, 6.32, 30.1], [1.46, 6.32, 30.1], [2.83, 0.51, 28.98], [0.04, 4.36, 28.77], [2.83, 5.37, 27.53], [0.04, 7.26, 27.57], [1.45, 2.4, 27.53], [4.21, 2.4, 27.53], [0.04, 4.35, 26.17], [2.83, 0.48, 26.2], [0.04, 1.46, 24.89], [2.83, 3.39, 24.89], [4.22, 6.3, 24.89], [1.43, 6.3, 24.89], [2.82, 0.5, 23.6], [0.04, 4.35, 23.56], [2.83, 5.34, 22.27], [0.04, 7.27, 22.27], [1.43, 2.42, 22.22], [4.23, 2.42, 22.22], [0.04, 4.35, 20.9], [2.81, 0.46, 20.98], [0.06, 1.41, 19.53], [2.85, 3.43, 19.73], [4.2, 6.34, 19.67], [1.47, 6.33, 19.71], [0.05, 4.73, 18.14]], "largest_force_eV_per_A": 0.061}, "notes_on_the_results": {"warnings": ["The joined cell has rearranged, moving an atom of Co in CoGe₂ by 2.9 Å, and another search could end elsewhere."]}, "run_times": ["structure search with the learned potential PET-MAD and D3 (132 atoms): 395 s on 16 vCPUs (AMD EPYC).", "r²SCAN+rVV10 relaxation of a slab in our DFT code, 7 runs (60 to 132 atoms): 128 to 1,533 s each on 16 vCPUs (Intel Xeon).", "r²SCAN+rVV10 single point of a slab in our DFT code, 7 runs (60 to 132 atoms): 43 to 425 s each on 16 vCPUs (Intel Xeon)."]}